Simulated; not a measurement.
{"formula": "Pb2BiFeO6", "space_group": "C2/m", "property": "relaxed structure and formation energy", "method": {"name": "r²SCAN+U (U = 2.5 eV on Fe)", "program": "dft", "known_error": "On oxides and halides with a U in our tests, it missed measured formation enthalpies by 0.03 eV per atom and volumes by 1% on average. Its competing phases and elements may have used any of our builds. Put on one zero, their energies agreed within 0.13 meV per atom in nine of ten, but about one magnetic run in fifty ended in another state."}, "notes": ["A learned potential took the relaxation's first steps, and DFT finished it. No distortion of lower symmetry was looked for, except any that an order of spins or orbitals brings, so the crystal may be unstable against one.", "The values with spin–orbit coupling rest on a further run, with no atom moved and the spins started along c. All the others leave it out. In our tests on four compounds of Pb, formation energies lay 0.12 eV per atom below measured enthalpies on average without the coupling, and 0.03 below with it.", "The hull is built from a list of measured and predicted phases of these elements, in the same method. Most of those were relaxed by a learned potential and then loosely by DFT, which in a few left the potential's cell as it was.", "The energies of the metals with a U, and of O₂, F₂ and Cl₂, each have a shift that is fitted to measured formation enthalpies.", "A label such as O1 counts that element's sites, in the structure's order.", "The formation energy is relative to fcc Pb, rhombohedral Bi, Fe's fitted energy and O₂'s fitted energy.", "Our list of phases has no other structure of this formula, so none was compared.", "Its gap is called direct or indirect in the zone of the magnetic cell, which is twice as large as the crystal's primitive cell and folds its bands.", "In our tests on oxides, the gap in r²SCAN with a U missed measured ones by 0.5 eV on average, and was about as often too wide as too narrow.", "r²SCAN+U can choose the wrong magnetic order, or give one to a crystal that really has none."], "values": {"formation_energy_eV_per_atom": -1.282, "energy_above_hull_meV_per_atom": 90, "band_gap_eV": 1.12, "gap_is_direct": false, "least_direct_gap_eV": 1.25, "density_g_per_cm3": 9.52, "volume_Å3_per_atom": 13.52, "magnetic_order": "antiferromagnetic", "kind_of_order_is_decided_in_this_method": true, "net_moment_μB_per_formula_unit": 0.0, "formation_energy_with_spin_orbit_eV_per_atom": -1.168, "band_gap_with_spin_orbit_eV": 1.13, "dimensions_of_bonding": 3, "is_polar": false, "nearest_neighbours_Å": {"Fe–O": 1.99, "Bi–O": 2.1, "Pb–O": 2.57}, "neighbours": {"Pb": "7 O at 2.57 to 2.92 Å [5 more O at 3.15 to 3.21 Å]", "Bi": "6 O (2 at 2.10 and 4 at 2.13 Å) [BiO₆ octahedron]", "Fe": "6 O (2 at 1.99 and 4 at 2.04 Å) [FeO₆ octahedron]", "O1": "1 Fe at 1.99 Å, 1 Bi at 2.10 Å (Fe–O–Bi 158°) and 3 Pb (1 at 2.64 and 2 at 2.92 Å)", "O2": "1 Fe at 2.04 Å, 1 Bi at 2.13 Å (Fe–O–Bi 161°) and 2 Pb at 2.57 and 2.58 Å"}, "shortest_distances_of_other_pairs_Å": {"Pb–Fe": 3.44, "Pb–Bi": 3.46, "Pb–Pb": 3.95}, "lowest_mixture_of_other_formulas": [{"formula": "Pb3O4", "space_group": "P4_2/mbc", "share_of_atoms": 0.35, "formation_energy_eV_per_atom": -1.251, "structure_is_from": "the Materials Project"}, {"formula": "Pb2Bi2O7", "space_group": "Fdd2", "share_of_atoms": 0.275, "formation_energy_eV_per_atom": -1.224, "structure_is_by_analogy": true}, {"formula": "Fe2O3", "space_group": "R-3c", "share_of_atoms": 0.25, "formation_energy_eV_per_atom": -1.703, "structure_is_from": "the Materials Project"}, {"formula": "Bi2O3", "space_group": "P2_1/c", "share_of_atoms": 0.125, "formation_energy_eV_per_atom": -1.373, "structure_is_from": "the Materials Project"}], "energy_above_that_mixture_meV_per_atom": 90}, "structure": {"cell": {"a": 9.884, "b": 5.762, "c": 5.838, "beta": 125.58}, "sites": [["Pb", "4i", 0.248, 0, 0.7291], ["Bi", "2a", 0, 0, 0], ["Fe", "2d", 0, 0.5, 0.5], ["O", "4i", 0.2571, 0, 0.1906], ["O", "8j", 0.0436, 0.2543, 0.2998]], "relaxed_in": "r²SCAN+U (U = 2.5 eV on Fe)", "before_relaxation": {"source": "a calculated one from the Alexandria database", "space_group": "P2_1/c", "cell": {"a": 5.826, "b": 5.845, "c": 10.108, "beta": 125.12}, "sites": [["Pb", "4e", 0.2558, 0.0295, 0.7516], ["Bi", "2a", 0, 0, 0], ["Fe", "2d", 0.5, 0, 0.5], ["O", "4e", 0.1846, 0.0159, 0.2566], ["O", "4e", 0.2552, 0.7069, 0.0368], ["O", "4e", 0.3316, 0.2188, 0.0356]]}}, "notes_on_the_results": {"notes": ["The crystal's relaxation began in space group P2_1/c with 20 atoms in the primitive cell, and ended within 0.03 Å of the higher symmetry of space group C2/m.", "Through its 7 O, Pb shares edges with 4 Pb, 3 Bi and 3 Fe, and corners with 2 Pb, 1 Bi and 1 Fe. Through its 6 O, Bi shares edges with 6 Pb, and corners with 2 Pb and 6 Fe. Through its 6 O, Fe shares edges with 6 Pb, and corners with 2 Pb and 6 Bi.", "Occupations of the d shells' natural orbitals, out of 1 for each spin, with U = 2.5 eV on Fe: Fe, majority 1.00 × 3, 0.98, 0.97 and minority 0.25, 0.24, 0.11 × 2, 0.10.", "Spin–orbit coupling changes the gap by at most a third, and on average narrows the direct gaps by under a third of the least one, so the bands are taken not to be inverted by it."]}, "run_times": {"relaxation_and_ground_state": ["The learned potential PET-OMat, first guess at the structure, which DFT may not use (20 atoms): 8 s on 4 vCPUs (AMD EPYC).", "r²SCAN+U single point, 5 runs (20 atoms): from 36 s (36 k-points, spin-polarised) to 69 s (48 k-points, spin-polarised, light settings) on 4 vCPUs (Intel Xeon), summing to 4.0 min.", "r²SCAN+U single point, 10 runs (spin-polarised): from 9 s (20 atoms, 64 k-points, light settings) to 39 s (40 atoms, 24 k-points, light settings) on 16 vCPUs (Intel Xeon), summing to 3.1 min.", "r²SCAN+U search for the lowest filling of the orbitals (20 atoms, 8 k-points, spin-polarised, light settings): 38 s on 4 vCPUs (Intel Xeon).", "r²SCAN+U relaxation, 5 runs (20 atoms, spin-polarised): from 26 s (72 k-points, 5 steps) to 47 s (72 k-points, 9 steps) on 16 vCPUs (Intel Xeon), summing to 2.8 min.", "r²SCAN+U single point with band energies, 4 runs (20 atoms, spin-polarised): from 12 s (24 k-points, bands at 14 k-points) to 66 s (150 k-points, bands at 147 k-points) on 16 vCPUs (Intel Xeon), summing to 2.7 min.", "r²SCAN+U+SOC single point with band energies, 2 runs (20 atoms, 24 k-points): 23 s (with a search for the band edges over many further k-points) and 37 s (bands at 14 k-points) on 16 vCPUs (Intel Xeon).", "Together these used 2.9 vCPU-hours."]}}